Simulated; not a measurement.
{"formula": "CoPt3", "space_group": "Pm-3m", "property": "lattice thermal conductivity", "of": {"temperature_K": 300}, "method": {"name": "the phonons' Boltzmann equation with three-phonon, four-phonon and isotope scattering but none by electrons or spins, and wave-like tunnelling between branches, on forces from r²SCAN", "program": "The DFT code, phono3py 4.13 and FourPhonon 1.3, with our own scripts for the force constants", "known_error": "In our test on six metals, against the lattice's part in published calculations that have the electrons' scattering, three came within 15% and three were about 2 to 4 times too high, and four carbides and nitrides that we checked for their high values were 4 to 9 times too high."}, "notes": ["The conductivity is a mean over directions, for the perfect lattice as it is at 0 K, whether or not that survives to this temperature.", "The force constants were fitted to the forces in 72 randomly displaced supercells, without the long-range forces of Born charges, which need a gap.", "The forces are those of its ferromagnetic order at 0 K. Heat that the spins carry is left out, and so is their scattering of phonons.", "In r²SCAN the crystal has no gap, or one of under 0.1 eV. Heat that electrons carry, which is most of a good metal's, is left out, and so is their scattering of phonons. In our test, InAs, InSb and black phosphorus, whose calculated gaps are under 0.1 eV, came within 13% of their measured conductivities. Cu, TiC and θ-TaN came within 15% of the lattice's part in published calculations that have that scattering, but W was 4 times as high. Al was about 2 to 3.5 times as high as published even without it.", "The strongest bonds set the cubic forces' share, which says little of a loosely held atom.", "The carriers' medians are weighted by the heat that each mode carries, and that of the free path needn't be the product of the other two. These medians follow whichever modes still carry the heat, so more scattering can raise them.", "Branches are counted from the lowest at each wavevector.", "The phonons' mesh has 3,375 wavevectors, and a listed mode's share of the heat is that of all its equivalent wavevectors together. The modes nearest Γ also stand for the longer waves that the mesh misses, so their shares, and those of the lowest frequencies, depend on the mesh.", "Tunnelling between branches is in the conductivity, and is left out of the shares of the heat and of the medians. Tunnelling isn't calculated again for any figure in grains, with one isotope or without four-phonon scattering.", "The grains' walls are taken to scatter every phonon.", "The heat capacity and the diffusivity too are the vibrations' alone.", "The supercells' electrons are smeared by 0.2 eV, which weakens any anomaly that comes from the Fermi surface.", "Wavevectors q are in the reciprocal axes of the conventional cell.", "The values leave out spin–orbit coupling.", "The remaining notes are on the crystal's structure and ground state.", "r²SCAN can give a metal moments that are too large, or that the real one lacks, and can choose the wrong order."], "caution": "The crystal's structure or ground state is in some doubt; see the notes after the results.", "values": {"conductivity_W_per_m_K": 5.7, "isotopically_pure_conductivity_W_per_m_K": 5.8, "conductivity_in_100_nm_grains_W_per_m_K": 4.1, "lattice_thermal_diffusivity_mm2_per_s": 2.1, "isochoric_heat_capacity_MJ_per_m3_K": 2.75, "heat_carriers": {"median_free_path_nm": 15, "median_speed_km_per_s": 2.0, "median_lifetime_ps": 6.8, "percent_of_heat_capacity_that_carries_half_the_heat": 2.1}, "frequency_below_which_heat_is_carried_cm-1": {"50%": 64, "90%": 140}, "percent_of_heat_by_frequency_cm-1": {"0 to 20": 5, "20 to 40": 26, "40 to 60": 15, "60 to 80": 16, "80 to 100": 11, "100 to 120": 5, "120 to 140": 12, "140 to 160": 8, "over 160": 2}, "percent_of_heat_by_branch": {"1": 20, "2": 18, "3": 34, "4": 3, "5": 2, "6": 9, "7 to 12": 13}, "modes_that_carry_the_most_heat": [{"branch": 3, "at": "q = (1/15, 0, 0)", "equivalent_wavevectors": 6, "frequency_cm-1": 24, "speed_km_per_s": 4.1, "lifetime_ps": 170, "percent_of_heat": 12.2}, {"branch": 3, "at": "q = (1/15, 1/15, 0)", "equivalent_wavevectors": 12, "frequency_cm-1": 36, "speed_km_per_s": 4.3, "lifetime_ps": 29, "percent_of_heat": 3.7}, {"branch": 1, "at": "q = (1/15, 1/15, 0)", "equivalent_wavevectors": 12, "frequency_cm-1": 16, "speed_km_per_s": 1.9, "lifetime_ps": 95, "percent_of_heat": 2.4}, {"branch": 3, "at": "q = (2/15, 1/15, 0)", "equivalent_wavevectors": 24, "frequency_cm-1": 54, "speed_km_per_s": 3.9, "lifetime_ps": 14, "percent_of_heat": 2.4}, {"branch": 3, "at": "q = (2/15, 1/15, 1/15)", "equivalent_wavevectors": 24, "frequency_cm-1": 61, "speed_km_per_s": 4.0, "lifetime_ps": 11, "percent_of_heat": 1.9}, {"branch": 1, "at": "q = (2/15, 1/15, 0)", "equivalent_wavevectors": 24, "frequency_cm-1": 27, "speed_km_per_s": 2.3, "lifetime_ps": 27, "percent_of_heat": 1.6}, {"branch": 2, "at": "q = (1/15, 1/15, 0)", "equivalent_wavevectors": 12, "frequency_cm-1": 20, "speed_km_per_s": 2.5, "lifetime_ps": 33, "percent_of_heat": 1.4}, {"branch": 1, "at": "q = (1/15, 0, 0)", "equivalent_wavevectors": 6, "frequency_cm-1": 15, "speed_km_per_s": 2.5, "lifetime_ps": 55, "percent_of_heat": 1.4}], "heat_capacity_weighted_anharmonic_linewidth_percent_of_frequency": 1.7, "cubic_forces_at_classical_thermal_displacements_percent_of_harmonic": 16, "four_phonon_percent_of_heat_carrying_phonons_scattering": 7, "tunnelling_percent_of_conductivity": 2}, "structure": {"cell": {"a": 3.871}, "sites": [["Co", "1a", 0, 0, 0], ["Pt", "3c", 0, 0.5, 0.5]], "relaxed_in": "r²SCAN", "starting_structure": "a measured one from the Crystallography Open Database"}, "ground_state": {"method": "r²SCAN", "program": "dft", "energy_above_hull_meV_per_atom": 0, "magnetic_order": "ferromagnetic"}, "notes_on_the_results": {"notes": ["The conductivity would be 7% higher without four-phonon scattering, and 1% lower in the relaxation-time approximation.", "Our own correction for the longest sound waves, which phono3py's mesh samples poorly, gives 10% of the conductivity.", "A separate calculation of its harmonic spectrum, by frozen waves, found no imaginary mode at its own wavevectors.", "The remaining notes are on the crystal's structure and ground state.", "Learned potentials relaxed some other structures of this formula and put them higher, and DFT didn't calculate them, so one may still be lower."]}, "run_times": {"this_property": ["Drawing of randomly displaced supercells: 1 s on 4 vCPUs (AMD EPYC).", "r²SCAN single point, 76 runs (spin-polarised): from 60 s (16 atoms, 75 k-points) to 13 min (16 atoms, 84 k-points) on 16 vCPUs, summing to 6.0 h.", "r²SCAN single point, with its SCF unconverged (16 atoms, 84 k-points, spin-polarised): 3.8 min on 16 vCPUs (AMD EPYC).", "phono3py and FourPhonon, phonon Boltzmann transport with three-phonon scattering and randomly sampled four-phonon processes, after a fit of force constants to given forces (4 atoms, 3,375 three-phonon q-points): 76 s on 16 vCPUs (AMD EPYC).", "Together these used 98 vCPU-hours."]}}